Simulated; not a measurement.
{"formula": "KNaSe", "space_group": "Pnma", "property": "spin–orbit splittings at the band edges", "method": {"name": "r²SCAN with spin–orbit coupling", "program": "dft", "known_error": "In our tests on 11 semiconductors with no atom heavier than tellurium, r²SCAN's split-off energies were typically 5% under the measured ones (in Carrier and Wei, arXiv:cond-mat/0403409), while its gaps are usually too narrow, and its spin splittings have had only one test against measurement (Sakano et al., arXiv:1205.3005)."}, "notes": ["The bands, and so the gap, were made self-consistent with spin–orbit coupling, with no atom moved.", "The crystal has an inversion, which with time reversal keeps every level twofold, so no band's spins are split.", "The remaining notes are on the crystal's structure and ground state.", "The gap in r²SCAN+rVV10 is typically 20 to 30% too narrow, by our tests."], "caution": "Some of these results are doubtful; see the notes after them.", "values": {"r²SCAN_gap_without_the_coupling_eV": 2.81, "r²SCAN_gap_with_the_coupling_eV": 2.73, "valence_top_at": "Γ", "conduction_bottom_at": "Γ", "valence_spin_splitting_meV": 0, "valence_spin_splitting_coefficient_α_eV_Å": 0, "conduction_spin_splitting_meV": 0, "conduction_spin_splitting_coefficient_α_eV_Å": 0}, "structure": {"cell": {"a": 8.005, "b": 4.789, "c": 8.571}, "sites": [["K", "4c", 0.0108, 0.25, 0.1867], ["Na", "4c", 0.1471, 0.25, 0.5758], ["Se", "4c", 0.2801, 0.25, 0.8958]], "relaxed_in": "r²SCAN+rVV10", "starting_structure": "a measured one from the Crystallography Open Database"}, "ground_state": {"method": "r²SCAN+rVV10", "program": "dft", "energy_above_hull_meV_per_atom": 0, "magnetic_order": "none"}, "notes_on_the_results": {"notes": ["Without the coupling, the valence edge at Γ has three levels within 96 meV. With it, the second pair of levels there lies 61 meV lower than the first, and the third 300 meV lower. The closest fit to one threefold level has a split-off energy of 261 meV. That doesn't count as a value, since without the coupling another level lies only 167 meV beyond them, and may be among those pairs.", "Without the coupling, the conduction edge isn't a threefold level that lies clear of the other bands, so it gets no split-off energy."]}, "run_times": {"this_property": ["r²SCAN single point, 2 runs (12 atoms): 6 s (45 k-points) and 15 s (128 k-points) on 4 vCPUs (AMD EPYC).", "r²SCAN single point with band energies (12 atoms, 45 k-points, bands at 67 k-points): 7 s on 16 vCPUs (AMD EPYC).", "r²SCAN single point with band energies (12 atoms, 45 k-points, bands at 4 k-points): 7 s on 4 vCPUs (AMD EPYC).", "r²SCAN+SOC single point with band energies (12 atoms, 45 k-points, with a search for the band edges over many further k-points): 10 s on 16 vCPUs (AMD EPYC).", "Together these used 6.4 vCPU-minutes."]}}